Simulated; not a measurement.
{"material": "amorphous Al₅₅Ca₂₆P₁₉ oxide", "nominal_atomic_percent": {"Al": 21.48, "Ca": 10.16, "O": 60.94, "P": 7.42}, "how_its_cells_were_made": "The learned potential PET-MAD-S 1.6 cooled 6 melts of about 99 atoms (starting temperature 3000 to 3800 K) at 66 to 83 K/ps, with its pressure corrected to DFT's, to 45% of their starting temperature, and then to 300 K in a few ps. VASP, in r²SCAN+rVV10 without spin, then relaxed each glass's atoms and volume at 0 K. Springs kept the hot anions from pairing. So fast a quench leaves more disorder than a real glass has, and the composition may really crystallise or unmix.", "cell": "Number 3 of 6. One cell's values scatter about the glass's.", "atoms_in_the_cell": {"Al": 21, "Ca": 10, "O": 59, "P": 7}, "structure": {"method": "A learned potential's quench, last relaxed in r²SCAN+rVV10 by our DFT code.", "cubic_cell_side_angstrom": 10.644, "positions_angstrom": {"Al": [[1.02, 8.9, 10.56], [6.14, 8.33, 1.65], [6.28, 10.31, 3.5], [6.8, 0.43, 0.32], [4.84, 8.46, 6.09], [7.26, 3.51, 0.54], [2.64, 4.07, 6.21], [4.69, 0.34, 5.53], [2.57, 8.3, 7.85], [7.16, 7.34, 4.62], [8.27, 2.06, 2.63], [0.73, 1.53, 6.37], [10.05, 0.65, 9.29], [6.73, 5.15, 8.94], [5.06, 10.44, 8.24], [8.53, 4.78, 3.07], [5.07, 5.9, 7.05], [2.32, 0.52, 8.97], [8.76, 8.93, 9.94], [7.49, 9.03, 7.08], [1.86, 9.33, 5.25]], "Ca": [[2.64, 1.93, 3.68], [8.68, 4.55, 6.04], [5.96, 3.22, 4.84], [10.32, 7.6, 7.89], [3.82, 0.49, 0.81], [1.73, 3.16, 0.4], [4.81, 2.91, 8.5], [3.99, 6.54, 3.45], [3.6, 6.6, 10.38], [9.46, 10.1, 4.3]], "O": [[1.31, 8.44, 6.63], [5.0, 5.55, 8.9], [4.87, 1.12, 4.0], [3.39, 4.84, 1.09], [1.79, 7.72, 9.32], [10.11, 5.44, 7.65], [8.22, 8.29, 5.67], [6.82, 8.42, 3.24], [5.89, 10.11, 1.63], [3.97, 2.53, 1.66], [1.57, 7.95, 1.38], [6.78, 3.49, 9.5], [0.85, 0.85, 8.06], [1.92, 4.71, 7.68], [8.31, 10.55, 10.32], [5.89, 9.72, 5.15], [8.25, 8.29, 8.43], [7.09, 1.87, 1.21], [7.8, 5.67, 10.3], [5.84, 4.3, 1.33], [1.35, 3.67, 2.84], [3.54, 9.63, 5.59], [2.16, 10.2, 10.41], [2.28, 2.39, 5.87], [1.91, 5.05, 4.9], [0.37, 3.88, 9.42], [10.45, 8.14, 3.37], [5.77, 8.97, 7.55], [7.49, 7.99, 0.5], [9.56, 1.16, 6.01], [7.98, 3.26, 3.91], [4.4, 4.29, 3.35], [4.72, 7.42, 1.51], [8.68, 6.27, 1.94], [4.92, 1.11, 7.06], [1.35, 6.13, 2.81], [0.02, 1.46, 0.12], [9.94, 1.3, 2.53], [7.72, 0.58, 3.51], [8.65, 3.71, 1.6], [9.68, 7.37, 10.53], [10.61, 9.87, 1.3], [1.68, 1.04, 1.9], [3.35, 9.89, 8.21], [10.16, 4.93, 4.04], [0.05, 3.24, 6.9], [7.61, 0.12, 7.08], [3.09, 1.95, 9.58], [2.24, 8.25, 3.78], [3.84, 7.29, 7.12], [8.96, 1.7, 8.4], [6.87, 5.51, 7.22], [1.06, 0.21, 5.02], [5.52, 0.4, 9.78], [7.5, 2.59, 6.57], [5.48, 7.01, 5.3], [4.37, 4.37, 6.38], [10.38, 9.51, 9.38], [7.62, 5.72, 4.28]], "P": [[4.43, 3.97, 1.83], [8.46, 6.72, 0.54], [0.24, 0.71, 1.47], [8.39, 1.44, 7.01], [0.44, 4.29, 7.99], [1.12, 7.73, 2.81], [0.98, 4.85, 3.69]]}}, "density": {"method": "The volume that VASP's r²SCAN+rVV10 gave after the learned potential's quench.", "known_error": "It was 4% from the measured density (root mean square) in 45 oxide glasses and dense films.", "g_per_cm3": 2.93}, "thermal_conductivity": {"method": "Calculated by the harmonic theory of Allen and Feldman, in r²SCAN+rVV10 without spin, by our plane-wave PAW DFT code. That relaxed the cell's atoms again at its volume, to 0.003 eV/Å, and found its force constants by perturbation theory, at 500 eV and Γ. They were interpolated to 4×4×4 wavevectors, with the long-ranged forces of the Born charges. A mode's diffusivity sums its couplings to the others by the heat flux, and we gave that sum's delta function a Gaussian's standard deviation of 1.4 meV, which is four spacings of the lower half of the modes. The modes have Bose–Einstein statistics, and the structure is frozen at every temperature. Anharmonicity, the long free paths of sound waves, any electrons' heat and a film's interfaces are left out.", "known_error": "It usually reads low, and it failed its check on films. For about 55 bulk oxide glasses at room temperature, it gave a median 0.8 of the measured value, and 0.65 to 1.1 for eight in ten. About a quarter of those were measured as diffusivities, which we multiplied by our own heat capacities. For 19 oxide and nitride films the median was 0.8 too, but that range was 0.5 to 1.6, and it predicted the changes between one laboratory's films no better than assuming none. In–Zn and In–Ga–Zn oxides read 0.45 to 0.75, and no oxide of Hf or Zr could be checked. Other temperatures are nearly unchecked, and the cold values can be much lower still, as Si₃N₄'s was at 100 K.", "at_300_k_w_per_m_k": 0.988, "along_x_y_and_z_at_300_k_w_per_m_k": [0.92, 1.06, 0.987], "by_temperature_w_per_m_k": {"100 K": 0.493, "150 K": 0.692, "200 K": 0.827, "250 K": 0.921, "300 K": 0.988, "400 K": 1.07, "500 K": 1.12, "600 K": 1.15}}, "dielectric_response": {"method": "Perturbation theory in r²SCAN+rVV10 by our DFT code, on a shifted 2×2×2 mesh, with the ions' part from the harmonic modes at Γ. One soft mode can dominate that part in a cell.", "known_error": "These weren't themselves checked against measurements. In 356 oxide cells both constants were a median 2% above those of a method in VASP, whose static constant erred by about 25% against measured oxides. That one was 1.6 to 1.8 times too high for five of nine films with much La or Zr, and only 0.4 to 0.6 of the four highest measured constants, those of Nb₂O₅, SrTa₂O₆, LaLuO₃ and a bismuth borate.", "electronic_dielectric_constant": 2.7, "static_dielectric_constant": 8.85, "mean_born_charges_e": {"Al": 2.66, "Ca": 2.39, "O": -1.76, "P": 3.47}}, "run_times": ["r²SCAN+rVV10 relaxation, perturbation theory with a field and Allen–Feldman sums in our DFT code (97 atoms): 440 s on 16 vCPUs (AMD EPYC)."]}